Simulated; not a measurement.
{"formula": "LiCrGe2O6", "space_group": "C2/c", "property": "band gap", "method": {"name": "HSE06, without phonons or spin–orbit coupling", "program": "dft", "known_error": "In our tests on 44 magnetic insulators of 3d metals, HSE06 missed the measured gap, mostly an edge of absorption, by 0.7 eV on average, and was usually too wide."}, "notes": ["The least direct gap is taken within one spin.", "HSE06's band edges were sought on its k-mesh, at points where the ground state's bands lie at or near their edges, and where its own levels pointed to a narrower gap. So a place that symmetry doesn't fix is usually taken from those bands, and is only rough.", "Excitations within a partly filled d shell can absorb light far below this gap.", "Coordinates of k are in the reciprocal axes of the conventional cell.", "The remaining notes are on the crystal's structure and ground state.", "A real form can lie above another if it is made at high pressure or temperature. DFT can also misrank two forms, as r²SCAN puts rutile above anatase, and hcp Co above bcc.", "r²SCAN+U can choose the wrong magnetic order, or give one to a crystal that really has none."], "caution": "The crystal's structure or ground state is in some doubt; see the notes after the results.", "structure": {"cell": {"a": 10.106, "b": 8.607, "c": 5.497, "beta": 111.09}, "sites": [["Li", "4e", 0, 0.2251, 0.25], ["Cr", "4e", 0, 0.5859, 0.25], ["Ge", "8f", 0.2092, 0.0953, 0.7497], ["O", "8f", 0.1039, 0.4094, 0.1415], ["O", "8f", 0.138, 0.0282, 0.4248], ["O", "8f", 0.1414, 0.2802, 0.7077]], "relaxed_in": "r²SCAN+U (U = 1 eV on Cr)", "starting_structure": "a calculated one from the Materials Project"}, "values": {"band_gap_eV": 4.59, "gap_type": "indirect", "valence_top_at": "zone-boundary point k = (0.5, 0.5, 0)", "conduction_bottom_at": "near k = (0.05, 0, −0.45)", "least_direct_gap_eV": 4.75, "least_direct_gap_at": "near k = (0.33, 0.34, 0.25)", "sizes_of_the_largest_moments_within_atomic_spheres_μB": {"Cr": 2.41}}, "measured": ["Measured on LiCrGe2O6 (P21/c): ordered moment 2.33 μB (for Cr).", "Measured on LiCrGe2O6 (monoclinic pyroxene, low-temperature, P21/c): ordered moment 2.33 μB (powder, for Cr, neutron diffraction)."], "ground_state": {"method": "r²SCAN+U", "program": "dft", "energy_above_hull_meV_per_atom": 43, "band_gap_eV": 3.06, "magnetic_order": "ferromagnetic", "kind_of_order_is_decided_in_this_method": false}, "notes_on_the_results": {"notes": ["Both edges belong to the majority spin.", "The remaining notes are on the crystal's structure and ground state.", "Another structure of this formula, a measured one (COD 2016855) in space group P2_1/c, lies 14 meV per atom below the crystal.", "The magnetic order is undecided, since the lowest states are too close to rank with confidence.", "The gap depends on the order: in r²SCAN+U and on the same k-points, another state, with opposed spins and no net moment, has a gap that is 0.12 eV wider."]}, "run_times": {"this_property": ["HSE06 single point with band energies (20 atoms, 30 k-points, bands at 7 k-points, spin-polarised): 43 s on 16 vCPUs (AMD EPYC)."]}}